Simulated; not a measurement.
{"material": "amorphous SiO₂/largely crystalline HfO₂ with an oxide layer of 75% Ac and 25% Gd", "family": "dipole layers between amorphous silica and largely crystalline hafnia", "design": {"dopant": "Gd", "codopant": "Ac", "share": 75}, "added_cations_1e14_per_cm2": {"Ac": 5.44, "Gd": 1.81}, "method": "Learned potentials made this structure. NEP89 quenched the two films, and PET-MAD relaxed them, and then, with every mass set to 25 u, melted the middle of the stack at 5000 K, held it at 3200 K for 4.5 ps, cooled it to 1400 K in 9 ps and then to 100 K, and relaxed it. r²SCAN in VASP at 420 eV (PAW, Γ point, dipole correction) then relaxed it for up to 12 steps, towards 0.12 eV/Å. Atoms tagged 0 stayed where the potentials put them, and those tagged 2 moved as one body. A threshold shift is the vacuum step of a blank, which is the same stack with a layer of HfO₂, less this stack's. The learned potential is poor for open 4f shells, so it melted Y in place of Gd, and only the DFT relaxation tells the two apart. There Gd is trivalent, with its 4f electrons held in the core, so their levels are left out of the gap. Our DFT code has no PAW file of Eu, Gd or Yb with 4f in the core, so VASP calculated these cells. The undoped ones are our DFT code's.", "check_against_measurements": "This method missed its check: for six elements, differences between mean shifts were 0.32 V off, where 0.25 was allowed and predicting no change gives 0.44. That supports a large change's direction, and not its size. The other quantities are unchecked. No measured shift was compared for Ac. Measured with Gd alone, in other stacks: about −0.35 V from a cap of unknown dose, though +0.11 V without the gate's silicon overlayer (Caraveo-Frescas et al., Applied Physics Letters, 2012).", "limits": "There is no silicon channel, gate metal or fixed charge, and the layer was put at the interface by hand. The potentials have no explicit long-range electrostatics. PET-MAD's energies favour large dipoles more than r²SCAN's do, so it probably exaggerates differences between layers. The slab's free faces can set its gap. The melt's height is fixed by an assumed volume for each oxide, which the added thickness mostly repeats.", "note": "This is one small glass. Its step scatters from glass to glass by 0.6 to 1.2 V, depending on the layer, so only the mean of many is a prediction. A state's shares are of its weight inside VASP's PAW spheres, and another division would give other shares.", "zero_of_the_shifts": "The blank only adds HfO₂ to HfO₂, which should shift nothing, yet its vacuum step lies 0.26 ± 0.05 V from that of the stack with no layer, for an unknown cause. So the zero of these shifts is unsure by about that much, and those from the blank were mostly more negative than the measured ones.", "threshold_shift_of_all_cells_V": {"mean": -0.62, "standard_error": 0.065, "cells": 128, "mean_from_the_stack_with_no_layer": -0.355}, "r2SCAN": {"vacuum_step_hafnia_less_silica_eV": 0.911, "slab_gap_eV": 2.445, "highest_filled_state_shares": {"Si": 0.0, "O": 0.95, "Hf": 0.05, "Ac": 0.0, "Gd": 0.0}, "lowest_empty_state_shares": {"Si": 0.3, "O": 0.64, "Hf": 0.0, "Ac": 0.0, "Gd": 0.06}, "threshold_shift_V": -2.707, "largest_force_left_eV_per_angstrom": 0.08, "dopants": {"Ac": {"effective_coordination_number": 6.04, "oxygen_bond_angstrom": 2.545, "share_of_its_oxygens_on_Si": 0.41, "share_of_its_oxygens_on_Hf": 0.59}, "Gd": {"effective_coordination_number": 4.9, "oxygen_bond_angstrom": 2.253, "share_of_its_oxygens_on_Si": 0.55, "share_of_its_oxygens_on_Hf": 0.36}}, "Si_O_Si_bridges": 42, "oxygens_on_one_Si": 11, "O_O_bonds": 0}, "structure_from_the_learned_potentials": {"cell_angstrom": [10.5, 10.5, 30.0], "elements": "Si O O Si O O Si O O O O O O O O O O O Si Si O Si O O O O Si Si O O Si O O Si Si O Si O Si Si O O O O Si Si O O O O O O O Si Si O O O Si Si Si O O Si O O O Si O O O Si O O O O Hf O O O O Hf O O O O Hf O O O O O O Hf O Hf O O Hf O O O O Hf Hf Hf Hf Hf O Hf Hf Hf Hf O Hf Hf Hf O Hf O O O O Hf O Hf O O O O O O O O O O Hf O O Hf O Hf O O O O Ac Gd O Ac Ac Ac O O O Ac O O O Ac O O O Gd", "tags": "00100110100011011001000010011011101100100111100001101101110010010111010111121121111211222212122221221222112121112122112211122111221212221122211211111111111111111111", "positions_angstrom": [[9.808, 4.388, 6.211], [6.827, 3.411, 8.004], [9.476, 6.286, 12.07], [0.954, 9.727, 6.658], [6.502, 7.398, 5.662], [5.042, 6.629, 9.977], [3.028, 4.575, 9.496], [2.878, 5.903, 8.566], [8.44, 7.402, 10.007], [0.759, 0.532, 5.672], [5.803, 4.938, 6.214], [9.678, 7.114, 7.666], [2.851, 5.337, 14.974], [4.382, 1.832, 11.733], [9.866, 4.404, 7.825], [3.123, 8.33, 9.537], [9.309, 2.655, 12.716], [4.779, 7.23, 7.499], [6.358, 0.833, 6.646], [9.77, 10.114, 11.084], [8.28, 4.0, 5.816], [10.03, 7.358, 6.103], [0.396, 3.266, 5.718], [7.738, 0.859, 7.545], [6.427, 3.929, 10.586], [0.888, 8.255, 5.977], [6.811, 3.658, 6.408], [9.874, 7.08, 10.736], [2.663, 10.098, 11.563], [4.859, 0.7, 7.362], [0.11, 4.46, 9.282], [4.874, 9.814, 10.792], [4.222, 3.575, 13.653], [3.263, 0.778, 7.796], [5.828, 3.73, 9.186], [3.483, 4.97, 11.029], [3.914, 7.117, 8.842], [10.159, 9.804, 7.68], [4.984, 2.153, 13.249], [6.037, 6.415, 6.857], [4.265, 3.652, 8.823], [1.372, 3.028, 12.322], [8.942, 9.929, 12.457], [1.621, 3.827, 9.314], [4.506, 6.187, 11.473], [0.844, 1.93, 6.523], [7.196, 6.24, 8.016], [6.655, 10.052, 5.665], [10.175, 5.834, 5.536], [0.242, 0.935, 11.259], [0.21, 5.995, 9.835], [2.39, 1.992, 7.086], [3.699, 7.524, 12.002], [3.82, 0.604, 10.874], [7.415, 8.677, 6.059], [0.008, 8.602, 10.894], [9.857, 3.526, 10.435], [3.308, 1.051, 9.404], [9.21, 0.554, 8.192], [8.287, 7.394, 8.434], [0.049, 2.516, 11.644], [6.299, 2.237, 5.801], [8.869, 8.301, 5.415], [3.564, 8.823, 11.043], [10.222, 1.77, 7.722], [4.226, 3.368, 16.208], [6.568, 2.408, 13.259], [4.202, 4.502, 15.024], [7.6, 8.695, 7.702], [8.951, 0.126, 9.745], [2.43, 9.941, 7.326], [6.448, 6.209, 14.041], [6.727, 8.308, 17.318], [4.868, 9.539, 19.003], [3.317, 4.827, 18.272], [5.974, 8.999, 24.574], [7.983, 0.987, 20.347], [2.886, 10.344, 20.603], [2.476, 9.002, 24.576], [1.44, 3.481, 16.552], [1.181, 2.457, 18.983], [0.445, 3.879, 20.386], [10.068, 6.519, 16.13], [4.22, 6.596, 22.571], [4.473, 1.426, 18.102], [6.106, 0.212, 20.985], [4.218, 2.598, 24.148], [9.472, 6.56, 24.533], [0.722, 9.321, 22.762], [2.472, 3.747, 24.585], [5.503, 5.466, 15.173], [5.97, 1.306, 24.518], [4.444, 7.065, 19.58], [2.472, 10.436, 23.042], [0.714, 1.351, 22.563], [5.974, 10.437, 23.046], [4.218, 1.346, 22.562], [1.177, 7.853, 19.863], [9.473, 10.44, 23.048], [9.474, 9.004, 24.58], [9.432, 5.121, 20.934], [4.223, 9.319, 22.757], [7.722, 1.35, 22.566], [4.224, 7.852, 24.152], [9.847, 8.567, 19.905], [6.352, 8.099, 19.196], [0.72, 2.598, 24.153], [4.48, 1.024, 20.212], [5.967, 3.747, 24.575], [2.943, 2.841, 17.939], [7.653, 4.186, 20.457], [10.225, 2.692, 17.4], [7.725, 7.853, 24.153], [6.645, 2.467, 19.808], [5.97, 5.187, 23.052], [2.471, 5.188, 23.058], [4.015, 5.023, 20.169], [9.202, 2.69, 20.438], [0.723, 7.855, 24.158], [9.47, 1.308, 24.523], [3.814, 2.96, 19.933], [9.556, 10.264, 20.916], [9.175, 9.576, 15.656], [9.472, 5.19, 23.059], [7.726, 6.599, 22.57], [8.112, 9.953, 17.312], [8.366, 7.274, 19.398], [5.898, 5.016, 20.966], [7.723, 4.073, 22.765], [7.726, 9.321, 22.76], [2.187, 4.975, 20.893], [2.472, 6.56, 24.529], [2.374, 0.797, 16.501], [2.468, 1.305, 24.513], [0.721, 4.074, 22.77], [5.975, 6.557, 24.523], [0.826, 9.927, 16.499], [7.648, 9.69, 19.312], [4.218, 4.07, 22.76], [7.72, 2.601, 24.152], [9.47, 3.75, 24.585], [3.014, 8.606, 19.563], [7.132, 4.838, 18.642], [0.718, 6.601, 22.575], [8.71, 3.709, 16.659], [5.682, 5.889, 12.547], [9.431, 7.642, 14.169], [8.812, 5.79, 17.683], [6.81, 0.572, 16.239], [8.315, 0.964, 14.177], [1.981, 2.295, 14.494], [4.476, 10.09, 16.426], [2.502, 8.781, 17.628], [6.873, 7.712, 14.312], [10.483, 4.692, 18.55], [1.787, 6.287, 16.83], [1.225, 8.655, 15.159], [7.793, 5.313, 13.962], [10.407, 1.341, 15.824], [6.524, 2.866, 17.353], [10.094, 9.31, 18.068], [4.385, 1.051, 14.275], [8.66, 1.297, 18.16], [8.009, 4.315, 12.111]]}, "structure_after_r2SCAN": {"cell_angstrom": [10.5, 10.5, 30.0], "elements": "Si O O Si O O Si O O O O O O O O O O O Si Si O Si O O O O Si Si O O Si O O Si Si O Si O Si Si O O O O Si Si O O O O O O O Si Si O O O Si Si Si O O Si O O O Si O O O Si O O O O Hf O O O O Hf O O O O Hf O O O O O O Hf O Hf O O Hf O O O O Hf Hf Hf Hf Hf O Hf Hf Hf Hf O Hf Hf Hf O Hf O O O O Hf O Hf O O O O O O O O O O Hf O O Hf O Hf O O O O Ac Gd O Ac Ac Ac O O O Ac O O O Ac O O O Gd", "tags": "00100110100011011001000010011011101100100111100001101101110010010111010111121121111211222212122221221222112121112122112211122111221212221122211211111111111111111111", "positions_angstrom": [[9.808, 4.388, 6.211], [6.827, 3.411, 8.004], [9.266, 6.24, 12.132], [0.954, 9.727, 6.658], [6.502, 7.398, 5.662], [5.003, 6.616, 9.991], [2.985, 4.554, 9.475], [2.878, 5.903, 8.566], [8.378, 7.395, 10.002], [0.759, 0.532, 5.672], [5.803, 4.938, 6.214], [9.678, 7.114, 7.666], [2.357, 5.488, 14.904], [4.216, 1.951, 11.708], [9.866, 4.404, 7.825], [3.153, 8.372, 9.489], [9.124, 2.696, 12.745], [4.779, 7.23, 7.499], [6.358, 0.833, 6.646], [9.594, 10.082, 11.147], [8.28, 4.0, 5.816], [10.03, 7.358, 6.103], [0.396, 3.266, 5.718], [7.738, 0.859, 7.545], [6.411, 3.988, 10.579], [0.888, 8.255, 5.977], [6.811, 3.658, 6.408], [9.748, 7.028, 10.83], [2.556, 10.123, 11.5], [4.859, 0.7, 7.362], [0.045, 4.417, 9.32], [4.808, 9.895, 10.847], [3.864, 3.779, 13.635], [3.263, 0.778, 7.796], [5.825, 3.728, 9.195], [3.384, 4.972, 11.004], [3.914, 7.117, 8.842], [10.159, 9.804, 7.68], [4.642, 2.366, 13.275], [6.037, 6.415, 6.857], [4.265, 3.652, 8.823], [1.198, 3.06, 12.245], [8.626, 9.92, 12.42], [1.576, 3.832, 9.258], [4.381, 6.192, 11.462], [0.844, 1.93, 6.523], [7.196, 6.24, 8.016], [6.655, 10.052, 5.665], [10.175, 5.834, 5.536], [0.046, 0.895, 11.384], [0.097, 5.943, 9.922], [2.39, 1.992, 7.086], [3.584, 7.549, 11.95], [3.723, 0.669, 10.902], [7.415, 8.677, 6.059], [-0.143, 8.566, 11.012], [9.76, 3.409, 10.349], [3.286, 1.064, 9.386], [9.21, 0.554, 8.192], [8.287, 7.394, 8.434], [-0.149, 2.506, 11.654], [6.299, 2.237, 5.801], [8.869, 8.301, 5.415], [3.506, 8.871, 11.021], [10.222, 1.77, 7.722], [3.682, 3.581, 16.206], [6.238, 2.664, 13.32], [3.734, 4.699, 15.009], [7.6, 8.695, 7.702], [8.91, 0.09, 9.718], [2.43, 9.941, 7.326], [6.074, 6.38, 14.099], [6.081, 8.553, 17.316], [4.214, 9.741, 18.976], [2.763, 5.03, 18.325], [5.276, 9.142, 24.58], [7.323, 1.145, 20.374], [2.247, 10.52, 20.597], [1.778, 9.144, 24.582], [0.89, 3.672, 16.629], [0.597, 2.614, 19.016], [-0.221, 4.001, 20.434], [9.561, 6.688, 16.192], [3.523, 6.739, 22.577], [3.836, 1.631, 18.111], [5.422, 0.333, 21.006], [3.521, 2.741, 24.154], [8.775, 6.703, 24.538], [0.025, 9.464, 22.768], [1.775, 3.89, 24.591], [5.03, 5.68, 15.164], [5.272, 1.448, 24.524], [3.83, 7.276, 19.625], [1.775, 10.579, 23.048], [0.017, 1.493, 22.569], [5.277, 10.579, 23.052], [3.521, 1.488, 22.568], [0.582, 8.021, 19.84], [8.776, 10.583, 23.054], [8.776, 9.146, 24.586], [8.752, 5.25, 20.944], [3.526, 9.462, 22.762], [7.025, 1.492, 22.572], [3.527, 7.995, 24.158], [9.27, 8.757, 19.911], [5.717, 8.349, 19.192], [0.022, 2.741, 24.158], [3.843, 1.207, 20.218], [5.27, 3.89, 24.581], [2.362, 3.071, 18.018], [6.981, 4.301, 20.499], [9.646, 2.844, 17.433], [7.028, 7.995, 24.159], [5.975, 2.591, 19.851], [5.273, 5.33, 23.057], [1.774, 5.33, 23.064], [3.364, 5.216, 20.239], [8.55, 2.822, 20.488], [0.026, 7.997, 24.163], [8.773, 1.451, 24.529], [3.199, 3.158, 19.98], [8.861, 10.4, 20.945], [8.662, 9.704, 15.7], [8.775, 5.333, 23.065], [7.028, 6.741, 22.576], [7.567, 10.136, 17.337], [7.753, 7.541, 19.374], [5.234, 5.148, 20.993], [7.026, 4.215, 22.771], [7.029, 9.464, 22.766], [1.517, 5.102, 20.917], [1.775, 6.702, 24.535], [1.831, 0.881, 16.385], [1.771, 1.448, 24.519], [0.024, 4.217, 22.776], [5.278, 6.7, 24.529], [0.293, 10.05, 16.493], [6.96, 9.943, 19.279], [3.52, 4.212, 22.766], [7.023, 2.744, 24.158], [8.772, 3.892, 24.591], [2.405, 8.799, 19.55], [6.544, 4.954, 18.691], [0.021, 6.744, 22.581], [8.164, 3.858, 16.666], [5.517, 5.877, 12.552], [9.015, 7.782, 14.181], [8.237, 5.943, 17.72], [6.326, 0.743, 16.209], [7.916, 1.015, 14.181], [1.534, 2.532, 14.578], [3.957, 10.241, 16.425], [1.889, 8.938, 17.616], [6.39, 7.919, 14.221], [9.865, 4.796, 18.598], [1.268, 6.421, 16.84], [0.687, 8.816, 15.11], [7.461, 5.54, 14.155], [9.861, 1.504, 15.858], [5.971, 3.004, 17.357], [9.526, 9.57, 18.123], [3.998, 1.259, 14.255], [8.08, 1.487, 18.191], [7.721, 4.385, 12.36]]}, "run_times": ["melt and quench of 2 cells with the learned potential PET-MAD, 64 runs (164 atoms): 2,941 to 5,178 s each on 4 vCPUs (AMD EPYC, Intel Xeon).", "r²SCAN relaxation in VASP, 128 runs (164 atoms): 1,108 to 4,688 s each on 16 vCPUs (AMD EPYC, Intel Xeon).", "HSE06 single point in VASP, 4 runs (164 atoms): 1,620 to 2,258 s each on 16 vCPUs (AMD EPYC, Intel Xeon)."]}